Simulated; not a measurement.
{"formula": "Sc2NiPd", "space_group": "P4/mmm", "property": "optical response and colour of a metal", "method": {"name": "r²SCAN", "program": "dft", "known_error": "In our tests on 21 metals, its reflectance near 633 nm missed the measured one by 4 percentage points in the median, but by 19 to 28 in copper, TiN and AuAl₂, and in an earlier test by 38 in VN."}, "notes": ["The spectrum is that of independent particles, without local fields or spin–orbit coupling. The free electrons' damping isn't calculated, but taken as 0.1 eV. The transitions between bands are smeared by 0.1 eV, and their lifetimes, which would smooth peaks and dips, are left out.", "A reflectance is a flat surface's at normal incidence, and the colour is that of its mirror reflection in daylight. They and ε are means over polarisations. The film is free-standing and has that mean ε, and the sunlight is AM1.5G. The sphere is far smaller than the wavelength, and a value for a range is a mean over photon energy. The dip is the lowest clear local minimum from 390 to 750 nm, and its place is only rough.", "The lowest plasmon is taken as the first energy at which ε₁ rises through zero with an ε₂ under 2, or under 5 if that zero is sharp. The strongest peak of energy loss can lie far higher. Over 8 eV ε₁ often grazes zero, so the plasmon can be many eV wide, and another zero could have counted. Its energy hasn't been tested against measurement."], "caution": "The crystal's structure or ground state is in some doubt; see the notes after the results.", "structure": {"cell": {"a": 4.561, "c": 3.233}, "sites": [["Sc", "2e", 0, 0.5, 0.5], ["Ni", "1a", 0, 0, 0], ["Pd", "1c", 0.5, 0.5, 0]], "relaxed_in": "r²SCAN", "starting_structure": "a calculated one from the Alexandria database"}, "values": {"unscreened_plasma_energy_of_free_electrons_eV": 6.54, "polarisation_of_plasmon_and_onset": "none, as they are those of the mean ε", "lowest_plasmon_eV": 11.99, "interband_onset_eV": null, "reflectance_percent": {"450 nm": 32, "550 nm": 39, "633 nm": 45, "650 nm": 47}, "permittivity_at_633_nm": {"ε1": -1.9, "ε2": 8.1}, "dip_in_reflectance": {"wavelength_nm": 440, "reflectance_percent": 31}, "interband_ε2": {"0.5 eV": 5.0, "0.75 eV": 14, "1 eV": 13, "1.25 eV": 6.9, "1.5 eV": 5.2, "2 eV": 7.5, "3 eV": 7.8, "5 eV": 12}, "plasmonic_quality_−ε1/ε2_at_633_nm": 0.24, "colour_CIELAB": {"L*": 69, "a*": 1, "b*": 8, "C*": 8}, "sunlight_absorbed_by_an_opaque_piece_percent": 40, "daylight_through_a_10_nm_film_percent": 46, "width_of_hyperbolic_range_eV": 0.0, "absorption_of_a_small_sphere_in_water_um2_per_um3": {"400 to 700 nm": 24, "700 to 1350 nm": 9.2}, "mean_interband_ε2_from_800_to_2500_nm": 9.5}, "ground_state": {"method": "r²SCAN", "program": "dft", "energy_above_hull_meV_per_atom": 20, "magnetic_order": "none"}, "notes_on_the_results": {"notes": ["The free electrons' plasma energy is 6.54 eV (6.5 across c and 6.6 along c). The mean ε₁ first rises through zero at 2.21 eV, but with an ε₂ of 8.4 that is too damped to count as a plasmon. The lowest zero that is sharp, or has little loss, is the plasmon at 11.99 eV.", "Up to 8 eV, the mean ε₂ of the transitions between bands has local peaks of 16 at 0.9 eV and 12 at 5.0 eV. It is already over 1 at 0.3 eV, the lowest energy that is looked at, so no onset is given. A clear window, in which it stays under 1 just above the plasmon, is looked for only where the plasmon lies under 5 eV.", "At 633 nm, depending on the polarisation, it reflects 46% across c and 42% along c, a contrast of 5 points by the unrounded values.", "Between 0.5 and 5 eV, a small sphere of it in water absorbs with its most prominent peak at 2.64 eV, where its cross-section for each volume is 27 μm² per μm³ and ε is 0.26 + 7.4i for the polarisation that absorbs most. By 5 eV that cross-section has risen further, to 44. The sphere's plasmon needs ε₁ near −3.5 and a small ε₂.", "From 2.20 eV to 2.60 eV, ε₁ is negative for one polarisation and positive for another, and that is the widest of several such stretches. But to count as hyperbolic it has to be larger in size than ε₂ in both, and no such range is 0.05 eV wide. Within that stretch it comes nearest at 2.44 eV, where ε is 1.3 + 8.1i across c and −0.59 + 9.0i along c.", "The remaining notes are on the crystal's structure and ground state.", "Another structure of this formula, one from Alexandria in space group P4/mmm too but with its atoms arranged differently, lies 19 meV per atom below the crystal."]}, "run_times": {"this_property": ["r²SCAN single point with independent-particle optics (4 atoms, 882 k-points, 441-point k-mesh for the optics, 72 bands, k·p interpolation between the k-points): 36 s on 4 vCPUs (AMD EPYC)."]}}